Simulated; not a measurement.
{"material": "amorphous Ti₀.₉Sn₀.₁O₂ on GaN", "family": "amorphous insulators on GaN and silicon carbide", "design": {"channel": "GaN", "host": "Ti", "guest": "Sn", "share": 0.1, "nitrogen": 0}, "what": "one cell of amorphous Ti₀.₉Sn₀.₁O₂", "formula": "Sn4Ti31O70", "method": "Quenched from the melt with the learned potential PET-MAD, which also gave the vibrations, and relaxed with its cell in r²SCAN (our DFT code). The gap with vibrations is from one snapshot, so its difference from the gap at rest is noisy. A gap is at Γ. It passes over one filled level for every 20 anions, and up to as many empty ones that are spread over fewer than ten atoms. Our DFT code is version 0.2.0, and VASP is version 6.6.1, in our patched build r10. PET-MAD gives forces in two ways, as the gradient of its energy and by a quicker direct prediction, which needn't agree with it. This cell was quenched with the gradient, and the glasses in the method's own check against measurements with the direct forces. The optical permittivity is from r²SCAN in VASP.", "check_against_measurements": {"summary": "Barriers for holes were compared with 18 photoemission values from three groups, mostly of simple oxides on GaN. A change of insulator within one group's values was 0.63 eV off, against 1.03 eV for predicting no change, but among the metal oxides alone it was hardly better than predicting no change. Barriers for electrons failed the same check (1.6 eV off, no better than no change), and oxynitrides, the interface's own dipole and the other properties are unchecked.", "properties": {"barrier for holes": {"bar": "missed, with an error in a change of 0.63 eV, where 0.5 was allowed and predicting no change gives 1.03", "least_change_taken_as_resolved": "0.65 eV"}}, "failed": {"barrier for electrons": "an error in a change of 1.63 eV, against a bar of 0.50 and 1.60 for predicting no change"}}, "known_limit": "Against 12 measured cases on GaN and SiC, ten of this method's conduction edges were within about 0.8 eV, as often high as low. MgO's was about 3 eV too low, and that of an oxide of Al and Ti 1.5 eV too high. So a change in the barrier for electrons between insulators was no better than predicting none.", "caveats": ["By our own rule, a cell is partly crystallised if its cations' strongest Bragg peak is over half a perfect crystal's. Glassy ones have 0.15 to 0.4 of it, and some lie between.", "The hybrid's gaps of these glasses can miss those of real films by about 2 eV either way. Silica's is 9.9 eV against a measured 8.9 (Afanas'ev and Stesmans, 2000), and MgO's barriers on GaN are 2.3 eV for holes and 0.1 for electrons, against a measured 1.2 and 2.8 (Supardan and colleagues, 2019)."], "quench_ps": 15.0, "partly_crystallised": false, "density_g_cm3": 3.482, "optical_permittivity_zz": 4.451, "gap_ev": {"r2scan": 3.192, "hse06": 4.379, "dielectric_dependent_pbe0": 4.903, "dielectric_dependent_pbe0_with_vibrations": 4.79}, "cations": {"Sn": {"anions_around": 5.25, "median_bond_angstrom": 2.005}, "Ti": {"anions_around": 5.129, "median_bond_angstrom": 1.877}}, "largest_force_left_ev_angstrom": 0.047, "structure_from_learned_potential": {"lattice_angstrom": [[11.394, 0.0, 0.0], [0.0, 11.394, 0.0], [0.0, 0.0, 11.394]], "sites_fractional": [["Ti", 0.0375, 0.1608, 0.7506], ["O", 0.9104, 0.3934, 0.297], ["O", 0.59, 0.5219, 0.7759], ["Ti", 0.7639, 0.1891, 0.6105], ["O", 0.8163, 0.6007, 0.6643], ["O", 0.4481, 0.123, 0.3216], ["O", 0.0476, 0.2035, 0.3747], ["O", 0.0549, 0.089, 0.1185], ["O", 0.9006, 0.1319, 0.6684], ["O", 0.2212, 0.0591, 0.2681], ["O", 0.8737, 0.6681, 0.1028], ["O", 0.2637, 0.2076, 0.4861], ["O", 0.4687, 0.6365, 0.3791], ["O", 0.0557, 0.0462, 0.8569], ["Ti", 0.7462, 0.3455, 0.3224], ["Sn", 0.6549, 0.3586, 0.795], ["Ti", 0.7399, 0.737, 0.1993], ["O", 0.2683, 0.4009, 0.6677], ["Ti", 0.3435, 0.4194, 0.1522], ["Ti", 0.7519, 0.985, 0.2042], ["O", 0.6447, 0.2595, 0.2389], ["Ti", 0.2834, 0.0464, 0.5801], ["Ti", 0.4314, 0.6843, 0.2183], ["O", 0.6216, 0.0273, 0.2842], ["O", 0.1396, 0.4204, 0.4351], ["O", 0.0404, 0.5593, 0.7242], ["O", 0.4066, 0.3714, 0.3539], ["Ti", 0.2284, 0.9065, 0.3079], ["O", 0.8029, 0.9793, 0.8874], ["O", 0.4575, 0.2719, 0.1239], ["O", 0.7347, 0.3442, 0.6365], ["O", 0.9586, 0.439, 0.0568], ["Ti", 0.0457, 0.7218, 0.1132], ["Ti", 0.357, 0.8064, 0.7418], ["O", 0.7539, 0.8633, 0.0853], ["Ti", 0.53, 0.1223, 0.1713], ["O", 0.9092, 0.4856, 0.5057], ["O", 0.5227, 0.8778, 0.4589], ["O", 0.1495, 0.6893, 0.4216], ["Ti", 0.4851, 0.7398, 0.5236], ["Sn", 0.7985, 0.6188, 0.4764], ["O", 0.2333, 0.9373, 0.0095], ["Sn", 0.3034, 0.2176, 0.3209], ["Ti", 0.1815, 0.3187, 0.5752], ["Ti", 0.2799, 0.6188, 0.9511], ["Ti", 0.5441, 0.0351, 0.4436], ["O", 0.6469, 0.3382, 0.9699], ["Ti", 0.4971, 0.4791, 0.4206], ["O", 0.7659, 0.8518, 0.2998], ["O", 0.9492, 0.7712, 0.837], ["Ti", 0.7419, 0.1174, 0.9289], ["Ti", 0.8894, 0.5157, 0.1764], ["Ti", 0.0708, 0.7183, 0.7598], ["Ti", 0.3785, 0.882, 0.0291], ["O", 0.0779, 0.8135, 0.6338], ["O", 0.6474, 0.6741, 0.5422], ["O", 0.1432, 0.8051, 0.2025], ["O", 0.3662, 0.7077, 0.0567], ["O", 0.9113, 0.7516, 0.4767], ["O", 0.1697, 0.1569, 0.6613], ["O", 0.2308, 0.3168, 0.2028], ["O", 0.9855, 0.8625, 0.037], ["O", 0.0166, 0.33, 0.6082], ["O", 0.7182, 0.7445, 0.872], ["O", 0.4521, 0.0114, 0.0941], ["O", 0.3663, 0.8279, 0.2529], ["O", 0.0516, 0.2937, 0.8436], ["O", 0.2872, 0.471, 0.0163], ["Ti", 0.9329, 0.3439, 0.9331], ["O", 0.8707, 0.0734, 0.2575], ["O", 0.4335, 0.0762, 0.5524], ["O", 0.3417, 0.7436, 0.5869], ["O", 0.0508, 0.934, 0.3628], ["O", 0.6918, 0.1789, 0.7857], ["O", 0.6666, 0.093, 0.5278], ["O", 0.1229, 0.6492, 0.9998], ["O", 0.8653, 0.2064, 0.9697], ["O", 0.793, 0.616, 0.3024], ["O", 0.2222, 0.7403, 0.8212], ["O", 0.8227, 0.2588, 0.4493], ["O", 0.522, 0.7687, 0.6917], ["O", 0.4292, 0.8583, 0.8871], ["O", 0.2443, 0.9353, 0.4691], ["Ti", 0.158, 0.5551, 0.3389], ["Ti", 0.9201, 0.4721, 0.6764], ["O", 0.3677, 0.5778, 0.8229], ["O", 0.74, 0.4411, 0.1717], ["O", 0.4623, 0.5039, 0.5703], ["O", 0.4975, 0.4955, 0.1534], ["Ti", 0.5973, 0.3733, 0.1142], ["O", 0.5794, 0.7206, 0.1825], ["Ti", 0.0831, 0.9879, 0.0027], ["Ti", 0.416, 0.4609, 0.7216], ["Ti", 0.0288, 0.0764, 0.2791], ["Sn", 0.6631, 0.6694, 0.7277], ["O", 0.6576, 0.4456, 0.4089], ["O", 0.0398, 0.5834, 0.2336], ["O", 0.8408, 0.4175, 0.821], ["O", 0.291, 0.5591, 0.2456], ["Ti", 0.8316, 0.8306, 0.9371], ["O", 0.4819, 0.3281, 0.7656], ["O", 0.304, 0.9496, 0.706], ["Ti", 0.0525, 0.8079, 0.4774], ["Ti", 0.9696, 0.3327, 0.4361], ["O", 0.6723, 0.0893, 0.0751]]}, "structure_after_r2scan": {"lattice_angstrom": [[11.638, 0.028, 0.009], [0.028, 11.067, -0.091], [0.009, -0.091, 11.4]], "sites_fractional": [["Ti", 0.0341, 0.156, 0.7463], ["O", 0.9073, 0.3912, 0.2968], ["O", 0.5897, 0.5222, 0.7716], ["Ti", 0.7667, 0.1851, 0.6014], ["O", 0.8167, 0.6063, 0.6656], ["O", 0.4457, 0.1211, 0.3194], ["O", 0.0514, 0.2066, 0.3717], ["O", 0.0603, 0.0965, 0.1155], ["O", 0.8998, 0.126, 0.6633], ["O", 0.2198, 0.0525, 0.2692], ["O", 0.8751, 0.6701, 0.105], ["O", 0.2614, 0.2121, 0.487], ["O", 0.4708, 0.6333, 0.3789], ["O", 0.0537, 0.041, 0.8531], ["Ti", 0.7466, 0.3431, 0.3199], ["Sn", 0.651, 0.3554, 0.7934], ["Ti", 0.7422, 0.7405, 0.2034], ["O", 0.2693, 0.4077, 0.6664], ["Ti", 0.3449, 0.4144, 0.1526], ["Ti", 0.7532, 0.9925, 0.2051], ["O", 0.6439, 0.2603, 0.2344], ["Ti", 0.2837, 0.0469, 0.5857], ["Ti", 0.4399, 0.68, 0.2176], ["O", 0.622, 0.0305, 0.2845], ["O", 0.137, 0.4285, 0.4368], ["O", 0.0407, 0.5579, 0.7187], ["O", 0.4033, 0.3687, 0.3499], ["Ti", 0.2294, 0.8955, 0.3127], ["O", 0.8076, 0.9701, 0.8848], ["O", 0.4615, 0.2757, 0.1219], ["O", 0.732, 0.341, 0.6361], ["O", 0.956, 0.4383, 0.0566], ["Ti", 0.0469, 0.7195, 0.1134], ["Ti", 0.3571, 0.7976, 0.7437], ["O", 0.7574, 0.8655, 0.0888], ["Ti", 0.5308, 0.1222, 0.1713], ["O", 0.9046, 0.4853, 0.5071], ["O", 0.5158, 0.8755, 0.4568], ["O", 0.1556, 0.7059, 0.4163], ["Ti", 0.4856, 0.7348, 0.526], ["Sn", 0.8011, 0.6261, 0.4802], ["O", 0.2307, 0.935, 0.0063], ["Sn", 0.2996, 0.2114, 0.3218], ["Ti", 0.179, 0.3249, 0.5753], ["Ti", 0.2815, 0.6165, 0.9516], ["Ti", 0.5383, 0.0358, 0.4431], ["O", 0.6422, 0.3511, 0.9689], ["Ti", 0.4983, 0.4732, 0.4182], ["O", 0.7689, 0.8587, 0.3038], ["O", 0.9527, 0.7622, 0.8441], ["Ti", 0.7405, 0.109, 0.9266], ["Ti", 0.8901, 0.5147, 0.1796], ["Ti", 0.0723, 0.7196, 0.7585], ["Ti", 0.3745, 0.882, 0.0278], ["O", 0.0774, 0.8247, 0.6397], ["O", 0.6509, 0.681, 0.5428], ["O", 0.1433, 0.8063, 0.2008], ["O", 0.3672, 0.7058, 0.0591], ["O", 0.9175, 0.7547, 0.4793], ["O", 0.1671, 0.1581, 0.6612], ["O", 0.2347, 0.3098, 0.1983], ["O", 0.9868, 0.8643, 0.0411], ["O", 0.0146, 0.3302, 0.6057], ["O", 0.7209, 0.7362, 0.8768], ["O", 0.4499, 0.0112, 0.0939], ["O", 0.3646, 0.8245, 0.2585], ["O", 0.0437, 0.2932, 0.8398], ["O", 0.2983, 0.4653, 0.0115], ["Ti", 0.927, 0.3424, 0.9311], ["O", 0.8737, 0.0818, 0.2501], ["O", 0.4308, 0.0811, 0.5513], ["O", 0.3442, 0.7348, 0.5884], ["O", 0.0465, 0.9382, 0.365], ["O", 0.6909, 0.1738, 0.7877], ["O", 0.6629, 0.0896, 0.5267], ["O", 0.1279, 0.6433, 0.0033], ["O", 0.859, 0.2039, 0.9699], ["O", 0.7965, 0.619, 0.3067], ["O", 0.2188, 0.737, 0.8214], ["O", 0.8245, 0.2529, 0.4474], ["O", 0.521, 0.7682, 0.6931], ["O", 0.4277, 0.8548, 0.8879], ["O", 0.2376, 0.9368, 0.4754], ["Ti", 0.1591, 0.561, 0.3377], ["Ti", 0.9181, 0.4719, 0.6784], ["O", 0.3737, 0.5882, 0.82], ["O", 0.7395, 0.4446, 0.1721], ["O", 0.4673, 0.5042, 0.5686], ["O", 0.4947, 0.5038, 0.1616], ["Ti", 0.5974, 0.3809, 0.1149], ["O", 0.5827, 0.7277, 0.1881], ["Ti", 0.0839, 0.9884, 0.0008], ["Ti", 0.417, 0.4627, 0.7189], ["Ti", 0.0306, 0.0769, 0.2747], ["Sn", 0.6635, 0.6721, 0.7276], ["O", 0.657, 0.4415, 0.4082], ["O", 0.0388, 0.5845, 0.2356], ["O", 0.8384, 0.4192, 0.82], ["O", 0.2878, 0.5577, 0.2452], ["Ti", 0.8356, 0.8207, 0.9421], ["O", 0.4805, 0.3266, 0.7641], ["O", 0.3075, 0.9466, 0.7079], ["Ti", 0.0536, 0.8185, 0.482], ["Ti", 0.9666, 0.3322, 0.4373], ["O", 0.669, 0.0872, 0.0721]]}, "run_times": ["r²SCAN and HSE06 on the channel's crystal in our DFT code (4 atoms): 11 s on 16 vCPUs (Intel Xeon).", "melt and quench of the insulator on the channel with PET-MAD, 10 runs (288 atoms): 1,511 to 2,549 s each on 16 vCPUs (AMD EPYC).", "r²SCAN relaxation of the stack in our DFT code, 10 runs (378 atoms): 548 to 1,184 s each on 16 vCPUs (Intel Xeon).", "melt, quench and vibrations of the glass with PET-MAD, on its energy's gradient, 6 runs (105 atoms): 10,091 to 10,560 s each on 4 vCPUs (AMD EPYC).", "r²SCAN relaxation of the glass in our DFT code, 6 runs (105 atoms): 224 to 748 s each on 16 vCPUs (AMD EPYC, Intel Xeon).", "levels of the glass in our DFT code, once with HSE06 and twice with dielectric-dependent PBE0, 6 runs (105 atoms): 356 to 1,175 s each on 16 vCPUs (AMD EPYC, Intel Xeon)."]}